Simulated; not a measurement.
{"formula": "Ba2ZnTeO6", "space_group": "Fm-3m", "property": "dielectric response", "method": {"name": "r²SCAN perturbation theory, at 0 K", "program": "dft", "known_error": "In our tests against measurements, in r²SCAN, electronic permittivities of main-group and closed-shell compounds were typically 4% too high (65 crystals), and static ones under 20 were 4% off (85, mostly measured at room temperature)."}, "notes": ["The indices and the reflectance, at normal incidence, hold well below the gap and above the vibrations, and the polarisability is by Clausius and Mossotti's relation.", "Tensors have x along a and y in the plane of a and b, and a Born tensor is that of the atom at its site's listed position, with a row for each direction of the field.", "The listed frequencies are harmonic, at Γ and transverse, with each degenerate set given once. Stability away from Γ wasn't calculated.", "The values leave out spin–orbit coupling.", "The remaining notes are on the crystal's structure and ground state.", "The gap of an oxide of Zn, Cd, In or tetravalent Sn in r²SCAN is often half the real one."], "structure": {"cell": {"a": 8.148}, "sites": [["Ba", "8c", 0.25, 0.25, 0.25], ["Zn", "4a", 0, 0, 0], ["Te", "4b", 0.5, 0.5, 0.5], ["O", "24e", 0.2617, 0, 0]], "relaxed_in": "r²SCAN", "starting_structure": "a calculated one from the Materials Project"}, "values": {"static_permittivity": 18.3, "electronic_permittivity": 4.28, "ionic_permittivity": 14.1, "refractive_index": 2.07, "principal_refractive_indices": [2.07, 2.07, 2.07], "birefringence": 0.0, "reflectance_below_the_gap": 0.121, "electronic_polarisability_Å3_per_formula_unit": 16.9, "static_permittivity_tensor": [[18.3, 0, 0], [0, 18.3, 0], [0, 0, 18.3]], "electronic_permittivity_tensor": [[4.28, 0, 0], [0, 4.28, 0], [0, 0, 4.28]], "born_charges_e": [{"site": "Ba", "mean": 2.76}, {"site": "Zn", "mean": 2.89}, {"site": "Te", "mean": 4.91}, {"site": "O", "mean": -2.22, "tensor": [[-3.02, 0, 0], [0, -1.82, 0], [0, 0, -1.82]]}], "infrared_active_frequencies_cm-1": [143, 162, 353, 594], "permittivity_that_each_adds": [0.6, 10.4, 2.15, 0.9], "other_optical_frequencies_cm-1": [125, 131, 272, 388, 480, 697], "highest_polar_longitudinal_frequency_cm-1": 681}, "ground_state": {"method": "r²SCAN", "program": "dft", "energy_above_hull_meV_per_atom": 0, "magnetic_order": "none"}, "notes_on_the_results": {"notes": ["Of the 14.1 that the ions add to the mean permittivity, 10.4 comes from the vibration at 162 cm⁻¹ (kinetic energy 51% Zn, 29% O and 14% Te) and 2.15 from that at 353 cm⁻¹ (59% O and 39% Te). The lowest vibration that adds 0.1 or more is at 143 cm⁻¹ (46% Ba, 34% Zn and 14% Te), and adds 0.60. The polar vibrations' mean frequency, weighted by what each adds and taken over inverse squares, is 178 cm⁻¹.", "The lowest optical vibration's kinetic energy is 100% Ba, and the highest one's 100% O.", "The structure's symmetry forbids piezoelectricity."]}, "run_times": {"this_property": ["r²SCAN DFPT Γ-point phonons, permittivity and Born charges with their ground state (10 atoms, 5×5×5 k-mesh, 6×6×6 k-mesh for the field's response in a reduced basis): 2.6 min on 16 vCPUs (AMD EPYC)."]}}